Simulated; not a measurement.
{"formula": "Mg2RuGa3", "space_group": "P6_3/mmc", "property": "magnetic ground state among collinear orders", "method": {"name": "r²SCAN", "program": "dft", "known_error": "On metals with no moment on V to Ni or in an f shell in our tests, it told rightly whether a magnet has a net moment or is an antiferromagnet in 4 of 7, gave moments to 7 of 18 that have no magnetic order, and made weak magnets' moments several times too large. Its competing phases and elements may have used any of our builds. Put on one zero, their energies agreed within 0.13 meV per atom in nine of ten, but about one magnetic run in fifty ended in another state."}, "notes": ["The moments are spins alone, and a site's is that within a sphere whose radius is about 0.4 of its atom's shortest bond.", "The polarisation is averaged over about 0.1 eV."], "caution": "Some of these results are doubtful; see the notes after them.", "structure": {"cell": {"a": 5.208, "c": 8.437}, "sites": [["Mg", "4f", "1/3", "2/3", 0.0449], ["Ru", "2a", 0, 0, 0], ["Ga", "6h", 0.8343, 0.6686, 0.25]], "relaxed_in": "r²SCAN", "starting_structure": "a calculated one from the Alexandria database"}, "values": {"magnetic_order": "ferromagnetic", "kind_of_order_is_decided_in_this_method": true, "net_moment_μB_per_formula_unit": 0.46, "magnetisation_T": 0.054, "site_moments_μB": {"Ru": 0.29}, "spin_polarisation_at_fermi_level_percent": 0, "list_of_orders": [{"order": "parallel spins", "energy_meV_per_magnetic_atom": 0}, {"order": "no moments", "energy_meV_per_magnetic_atom": 12.5}]}, "ground_state": {"method": "r²SCAN", "program": "dft", "energy_above_hull_meV_per_atom": 48}, "notes_on_the_results": {"notes": ["By their coarse meshes of k-points, the list's energies can be several meV off.", "The crystal lies 48 meV per atom above another structure of this formula, one built by analogy with a form of Mg₂MnGa₃, in space group Cmcm.", "DFT often gives a metal weak moments that the real one lacks, so this one's may not be real.", "This is the lowest state found from seven collinear starts. The list's distances and energies, per Ru, are from rougher runs with fewer k-points, on the structure relaxed from parallel spins. With the two compared states relaxed and with the full k-points, the best other state lies 4.4 meV per Ru higher."]}}